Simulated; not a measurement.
{"material": "Pm-3m NbO(100) on P6₃/mmc Tc(10-10)", "family": "joints between two conductors", "design": {"substrate": "Tc", "film": "NbO", "fit": 1}, "method": "One abrupt interface between two stoichiometric slabs in vacuum, at 0 K, with the film strained to the substrate. Each crystal was relaxed beforehand in r²SCAN+rVV10 in VASP. The learned potential PET-MAD ranked its faces and endings, and with D3 chose the arrangement, and but for a ferromagnet set the film's thinning and inner displacements and each slab's far face, which DFT holds as they are. r²SCAN+rVV10 in our DFT code (PAW, 480 eV, dipole correction) relaxed up to 6 Å on each side of the interface, and the same atoms of each slab alone, for up to three pairs of endings. The values are those of the pair with the highest work of separation less what its two cuts cost in the potential.", "check_against_measurements": {"summary": "The works were compared with published values for 30 pairs. The 6 pairs of solid elements, whose values rest on estimated surface energies, were 0.27 J/m² off (root mean square), but the 24 of a metal on a carbide, nitride or boride, mostly measured as liquid drops and then raised by 28% (the median by which the solid metals' calculated surface energies exceed their liquids' measured surface tensions), were 1.3 J/m² too high on average, and their differences hardly beat predicting none (1.15 against 1.26 J/m²). The work functions of 41 faces, nearly all of elements, were 0.31 eV off, and 0.11 eV too low on average. Works between other compounds, and the distance, are unchecked. About a fifth of the library was added after this comparison: most of its magnets, ordered alloys and semimetals, every crystal of over 24 atoms, and those with Pr, Nd or a noble gas.", "properties": {"work of separation": {"bar": "missed, with an error in a change of 1.18 J/m², against a bar of 0.45 and 1.44 for predicting no change", "least_change_taken_as_resolved": "1.45 J/m²"}, "contact potential": {"bar": "missed, with an error in a change of 0.41 eV, against a bar of 0.30 and 0.82 for predicting no change", "least_change_taken_as_resolved": "0.45 eV"}}}, "warnings": ["Nothing tests whether the two crystals would react, or whether this interface could be grown. Other faces, endings or oxygen contents can give very different values."], "substrate": {"formula": "Tc", "space_group": "P6_3/mmc", "lattice_lengths_A": [2.733, 2.733, 4.377], "face": "(10-10)", "cells_in_the_ending": 1, "outer_planes_before_relaxing": "Tc, Tc at 0.8 Å, Tc at 2.4 Å", "bare_work_function_eV": 4.69}, "film": {"formula": "NbO", "space_group": "Pm-3m", "lattice_lengths_A": [4.208, 4.208, 4.208], "face": "(100)", "cells_in_the_ending": 1, "outer_planes_before_relaxing": "Nb₂O, NbO₂ at 2.1 Å", "bare_work_function_eV": 3.25}, "fit": "2 cells of NbO(100) on 3 of Tc(10-10), with [010] along [0001], in 35.9 Å² and 66 atoms; the film is strained by +4.0% and −2.6% in the plane and −0.1% along its normal", "values": {"work_of_separation_J_per_m2": 4.51, "shortest_distance_across_A": 2.43, "contact_potential_eV": -1.44}, "standard_errors": {}, "definitions": {"work_of_separation_J_per_m2": "The energy to part the interface into two relaxed slabs, with the film still strained.", "shortest_distance_across_A": "The shortest distance between an atom of the substrate and one of the film.", "contact_potential_eV": "The film's work function less the substrate's, on the bare faces that join."}, "search": ["the learned potential PET-MAD, with D3's dispersion, relaxed 32 placings of 2 pairs of endings, and has a work of separation of 4.74 J/m² for this one", "Tc ends, before relaxing and in one cell of its face, in Tc, Tc at 0.8 Å, Tc at 2.4 Å", "NbO ends, before relaxing and in one cell of its face, in Nb₂O, NbO₂ at 2.1 Å"], "other_endings": [], "bonding": "shortest distance across 2.43 Å (Nb–Tc, the film's atom first); contacts within 1.17 times their covalent radii and 0.7 Å of both atoms' shortest: Nb–Tc 25.1 per nm² at 2.43–3.16 Å", "structure": {"cell_A": [[0.0, 4.376, 0.0], [-8.2, 0.0, 0.0], [0.0, 0.0, 35.84]], "symbols": "Tc Tc Tc Tc Tc Tc Tc Tc Tc Tc Tc Tc Tc Tc Tc Tc Tc Tc Tc Tc Tc Tc Tc Tc Tc Tc Tc Tc Tc Tc Nb O O Nb Nb O Nb O O Nb Nb O Nb O O Nb Nb O Nb O O Nb Nb O Nb O O Nb Nb O Nb O O Nb Nb O", "substrate_atoms": 30, "positions_from_the_learned_potential_A": [[-2.74, 3.28, 6.51], [-4.1, 1.09, 7.18], [-4.1, 3.28, 8.73], [-5.47, 1.09, 9.52], [-2.73, 3.28, 11.14], [-4.1, 1.1, 11.94], [-4.1, 3.28, 13.58], [-5.43, 1.1, 14.34], [-2.76, 3.29, 15.89], [-4.1, 1.1, 16.87], [-0.0, 3.28, 6.51], [-1.36, 1.09, 7.18], [-1.37, 3.28, 8.73], [-2.73, 1.09, 9.52], [-0.0, 3.28, 11.14], [-1.38, 1.09, 11.89], [-1.42, 3.28, 13.47], [-2.78, 1.1, 14.33], [-8.2, 3.29, 15.76], [-1.29, 1.1, 16.46], [-5.47, 3.28, 6.51], [-6.83, 1.09, 7.18], [-6.83, 3.28, 8.73], [-0.0, 1.09, 9.52], [-5.47, 3.28, 11.14], [-6.81, 1.1, 11.89], [-6.78, 3.28, 13.47], [-8.2, 1.1, 14.13], [-5.44, 3.29, 15.89], [-6.92, 1.1, 16.47], [-8.2, 1.11, 29.19], [-2.05, 1.07, 29.33], [-8.2, 3.26, 29.3], [-8.2, 3.22, 27.31], [-2.05, 1.1, 27.29], [-2.05, 3.28, 27.14], [-8.2, 1.12, 25.05], [-2.05, 1.07, 25.12], [-0.0, 3.3, 25.11], [-8.2, 3.26, 22.96], [-2.02, 1.11, 23.0], [-2.05, 3.3, 23.02], [-8.2, 1.11, 20.95], [-2.05, 1.1, 20.92], [-0.0, 3.29, 20.89], [-8.2, 3.3, 18.4], [-2.17, 1.1, 18.77], [-2.02, 3.3, 19.01], [-4.1, 1.11, 29.19], [-6.15, 1.07, 29.33], [-4.1, 3.26, 29.3], [-4.1, 3.22, 27.31], [-6.15, 1.1, 27.29], [-6.15, 3.28, 27.14], [-4.1, 1.12, 25.05], [-6.15, 1.07, 25.12], [-4.1, 3.3, 25.11], [-4.1, 3.25, 23.02], [-6.18, 1.11, 23.01], [-6.15, 3.3, 23.02], [-4.1, 1.1, 20.99], [-6.15, 1.1, 20.93], [-4.1, 3.29, 20.92], [-4.1, 3.29, 18.77], [-6.03, 1.1, 18.77], [-6.18, 3.29, 19.01]], "relaxed_positions_A": [[-2.74, 3.28, 6.51], [-4.1, 1.09, 7.18], [-4.1, 3.28, 8.73], [-5.47, 1.09, 9.52], [-2.73, 3.28, 11.14], [-4.1, 1.09, 11.9], [-4.1, 3.28, 13.55], [-5.42, 1.09, 14.29], [-2.74, 3.28, 15.9], [-4.1, 1.09, 16.82], [-0.0, 3.28, 6.51], [-1.36, 1.09, 7.18], [-1.37, 3.28, 8.73], [-2.73, 1.09, 9.52], [0.0, 3.28, 11.14], [-1.37, 1.09, 11.9], [-1.4, 3.28, 13.49], [-2.79, 1.09, 14.29], [-8.2, 3.28, 15.75], [-1.3, 1.1, 16.46], [-5.47, 3.28, 6.51], [-6.83, 1.09, 7.18], [-6.83, 3.28, 8.73], [-0.0, 1.09, 9.52], [-5.47, 3.28, 11.14], [-6.83, 1.09, 11.9], [-6.8, 3.28, 13.49], [-8.2, 1.1, 14.17], [-5.46, 3.28, 15.9], [-6.9, 1.1, 16.46], [-8.2, 1.12, 29.15], [-2.05, 1.08, 29.29], [-8.2, 3.27, 29.26], [-8.2, 3.23, 27.27], [-2.05, 1.1, 27.25], [-2.05, 3.28, 27.1], [-8.2, 1.12, 25.01], [-2.05, 1.08, 25.08], [-0.0, 3.3, 25.07], [-8.2, 3.27, 22.93], [-2.04, 1.11, 22.98], [-2.05, 3.29, 22.98], [-8.2, 1.11, 20.89], [-2.05, 1.09, 20.92], [0.0, 3.29, 20.87], [-8.2, 3.28, 18.39], [-2.13, 1.09, 18.74], [-2.03, 3.28, 19.0], [-4.1, 1.12, 29.15], [-6.15, 1.08, 29.29], [-4.1, 3.27, 29.26], [-4.1, 3.23, 27.27], [-6.15, 1.1, 27.25], [-6.15, 3.28, 27.1], [-4.1, 1.12, 25.01], [-6.15, 1.08, 25.08], [-4.1, 3.3, 25.07], [-4.1, 3.27, 22.99], [-6.16, 1.11, 22.98], [-6.15, 3.29, 22.98], [-4.1, 1.11, 20.94], [-6.15, 1.09, 20.92], [-4.1, 3.29, 20.9], [-4.1, 3.28, 18.75], [-6.07, 1.09, 18.74], [-6.17, 3.28, 19.0]], "largest_force_eV_per_A": 0.042}, "run_times": ["structure search with the learned potential PET-MAD and D3 (66 atoms): 118 s on 16 vCPUs (Intel Xeon).", "r²SCAN+rVV10 relaxation of a slab in our DFT code, 3 runs (30 to 66 atoms): 39 to 137 s each on 16 vCPUs (AMD EPYC).", "r²SCAN+rVV10 single point of a slab in our DFT code, 3 runs (30 to 66 atoms): 45 to 135 s each on 16 vCPUs (Intel Xeon)."]}